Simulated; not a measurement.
{"formula": "Hf3ZrO8", "space_group": "I-42m", "property": "point defect", "of": {"defect": "N on O's site", "site": ["O", "8i", 0.2487, 0.2487, 0.0985]}, "method": {"name": "r²SCAN supercell at one k-point, searched from several starting structures in PBEsol, relaxed in VASP, given its energies by single points in our DFT code, corrected for its size, and set against HSE06's band edges, with VASP's changes of energy in a larger supercell of 144 atoms", "program": "VASP 6.6.1 for the supercells' structures, with our DFT code for their energies, our DFT code for the band edges and the permittivity, and pydefect 0.10.1 for the correction", "known_error": "Twenty-four acceptors' levels were 0.26 eV from measured ones on average, and mostly too deep; formation energies were 0.5 eV off for Schottky and Frenkel pairs, nearly all in halides, and a like calculation of neutral oxygen vacancies was 0.8 eV off; those tests had no larger supercell, with which 21 acceptors' error fell from 0.22 to 0.16 eV. All those tests but the oxygen vacancies' had VASP's energies for the supercells, and not our DFT code's. The cells weren't relaxed again in our DFT code, which would usually change the energies only slightly."}, "notes": ["The remaining notes are on the crystal's structure and ground state.", "The gap in r²SCAN is typically 20 to 30% too narrow, by our tests."], "caution": "Some of these results are doubtful; see the notes after them.", "structure": {"cell": {"a": 5.067, "c": 10.419}, "sites": [["Hf", "2a", 0, 0, 0], ["Hf", "4d", 0, 0.5, 0.25], ["Zr", "2b", 0, 0, 0.5], ["O", "8i", 0.2487, 0.2487, 0.0985], ["O", "8i", 0.2498, 0.2498, 0.3478]], "relaxed_in": "r²SCAN", "starting_structure": "an ordered model of a disordered alloy, made by putting other elements into a structure from the Materials Project or the Crystallography Open Database and relaxing it with the learned potential PET-OMat"}, "values": {"host_band_gap_eV": 6.15, "stable_charges": [3, 1, -1], "further_charges_may_be_stable": true, "transition_levels": [{"charges": "+3/+1", "above_valence_band_eV": 1.93, "below_conduction_band_eV": 4.23}, {"charges": "+1/-1", "above_valence_band_eV": 2.33, "below_conduction_band_eV": 3.82}], "formation_energy_with_fermi_level_at_valence_band_top_eV": {"+3": -4.25, "+2": -2.27, "+1": -0.4, "0": 2.68, "-1": 4.26}, "formation_energy_with_fermi_level_in_mid_gap_eV": 1.18, "growth_for_these_energies": {"favours_the_defect": "most", "chemical_potentials_from_elements_at_0_K_eV": {"N": -1.03, "O": -4.12}, "in_equilibrium_with": ["the phases into which the crystal would decompose, in its place", "N₂ gas at 1000 K and 1 bar", "solid ZrO₂ from the Materials Project", "solid Hf₃O₃N₂ from our own calculations"]}}, "ground_state": {"method": "r²SCAN", "program": "our DFT code", "energy_above_hull_meV_per_atom": 43, "magnetic_order": "none"}, "notes_on_the_results": {"notes": ["Charges from +3 to −1 were calculated, in a supercell of 60 atoms whose images lie 9.6 Å apart. There, at one mean-value k-point, away from Γ, VASP relaxed 54 defect structures with PBEsol, and then, with r²SCAN, the best at each charge that the defect held. A relaxation stops, often at its first step in the second functional, once it is predicted to gain under 4 meV more in the first or 8 meV in the second, and that gain is counted. One that runs out of steps may have up to 50 meV left. The size correction (after Kumagai and Oba) uses a static permittivity of 17 to 129 by axis. Each of two sites of O had its own search through the charges. The numbers here are for the site O1, on which the defect costs least in r²SCAN, to within 0.05 eV, at a charge of +1.", "Aligned by the mean electrostatic potential, HSE06's valence-band top lies 0.68 eV below r²SCAN's, and its conduction-band bottom 0.45 eV above r²SCAN's, whose gap is 5.02 eV with the supercell's settings. These values leave out spin–orbit coupling, which hardly changes the ground state's gap. Unless it is said below, a deep level stays put while those edges move, so its depth changes by that edge's shift.", "The formation energies and levels are from single points in our DFT code with r²SCAN, at the same k-point, on the structures that VASP relaxed: the perfect cell's and the defect's at charges of +3, +2, +1, 0 and −1. The elements' energies are our DFT code's too, as the chemical potentials are. The structures, the spins, the orbitals that decide which states count and the changes in the larger supercell are VASP's. So are r²SCAN's own gap and band edges above. Any other structure's energy is VASP's, plus the two codes' difference at the nearest of those charges.", "With r²SCAN, VASP also relaxed the states that are stable or nearly so in a larger supercell, of 144 atoms whose images lie 11.9 Å apart, and corrected them likewise. That changed their energies by −0.01 eV at +3, −0.13 eV at +2, −0.13 eV at +1, +0.01 eV at 0 and 0.00 eV at −1. The results include those changes, while the structures and any other state's energy are the first cell's. Counting from the valence-band top, the first cell alone gave (+3/+1) at 1.99 eV; (+1/−1) at 2.27 eV.", "The level (+3/+1) takes more than one electron at once, but there the charge +2 lies 0.05 eV higher, so near that a negative U isn't shown. The level (+1/−1) takes more than one electron at once (negative U), and there the charge 0 lies 0.75 eV higher.", "At a charge of −1, it has 3 Hf at 2.04 to 2.24 Å and 1 Zr at 2.04 Å, where O had 3 Hf at 2.06 to 2.39 Å and 1 Zr at 2.07 Å. At a charge of +1, it has 1 O at 1.46 Å, 3 Hf at 2.09 to 2.55 Å and 1 Zr at 2.10 Å, where O had 3 Hf at 2.06 to 2.39 Å and 1 Zr at 2.07 Å, and one O atom has moved 1.1 Å towards the defect's site. At a charge of +3, it has 2 O at 1.42 to 1.45 Å and 2 Hf at 2.11 to 2.25 Å, where O had 3 Hf at 2.06 to 2.39 Å and 1 Zr at 2.07 Å (of which 1 Hf is now 3.66 Å away and 1 Zr is now 3.34 Å away), and lies 1.5 Å off the site, and one O atom has moved 0.9 Å towards the defect's site.", "These energies put the crystal 43 meV per atom above its competing phases of other formulas, so it is taken as level with them, which narrows the chemical potentials' range or fixes them.", "The levels on the other site are only for information, and are from r²SCAN's energies in the first supercell, counted from HSE06's valence-band top. On O2 it costs 0.02 eV more in mid-gap, and has (+3/+1) at 2.04 eV; (+1/−1) at 2.23 eV.", "N₂ and O₂ are taken as no richer than at 1000 K and 1 bar, and all else is at 0 K. With the Fermi level less than 1.42 eV above the valence-band top, or less than 1.89 eV below the conduction-band bottom, its energy is below zero, so it would form until it had pushed the Fermi level back.", "No charge more positive than +3 was calculated, though it may reach one, so a level may be missing, and the formation energy too high. Only the nearest neighbours are listed, so longer bonds may be left out. An element's sites are numbered in the order in which the structure lists them. HSE06 often makes so wide a gap too narrow, by a few tenths of an eV or, in the widest, by over 2 eV, so levels may lie further from one edge or both than is given, and one just inside the true gap may be missed. The edges' error also passes into the formation energies of charged states, and of those with a shallow or localised carrier."]}, "run_times": {"this_property": ["Our DFT code, HSE06 single point with band energies (12 atoms, 75 k-points, bands at 6 k-points): 74 s on 16 vCPUs (AMD EPYC).", "Our DFT code, r²SCAN single point with band energies (12 atoms, 147 k-points, bands at 4 k-points): 9 s on 4 vCPUs (AMD EPYC).", "Our DFT code, r²SCAN DFPT Γ-point phonons, permittivity and Born charges with their ground state (12 atoms, 75 k-points, further k-points of its own for the field's response): 20 s on 16 vCPUs (AMD EPYC).", "pydefect, finite-size charge corrections, 59 runs: 2 to 3 s each on 4 vCPUs, summing to 2.2 min.", "Our DFT code, r²SCAN single point, 6 runs (60 atoms, 1 k-point): from 18 s (charged cell) to 46 s (spin-polarised) on 4 vCPUs (Intel Xeon), summing to 2.9 min.", "Its runs, timed or not, include those on the perfect crystal, and any on an element, but not those behind its hull of competing phases."]}}